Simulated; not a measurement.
{"material": "amorphous B₅₈Si₁₈Y₁₈Zn₆ oxide", "nominal_atomic_percent": {"B": 22.66, "O": 60.94, "Si": 7.03, "Y": 7.03, "Zn": 2.34}, "how_its_cells_were_made": "The learned potential PET-MAD-S 1.6 cooled 6 melts of about 101 atoms (starting temperature 2900 to 3500 K) at 81 to 96 K/ps, with its pressure corrected to DFT's, to 45% of their starting temperature, and then to 300 K in a few ps. VASP, in r²SCAN+rVV10 without spin, then relaxed each glass's atoms and volume at 0 K. Springs kept the hot anions from pairing. So fast a quench leaves more disorder than a real glass has, and the composition may really crystallise or unmix.", "cell": "Number 6 of 6. One cell's values scatter about the glass's.", "atoms_in_the_cell": {"B": 22, "O": 61, "Si": 7, "Y": 8, "Zn": 2}, "structure": {"method": "A learned potential's quench, last relaxed in r²SCAN+rVV10 by our DFT code.", "cubic_cell_side_angstrom": 10.533, "positions_angstrom": {"B": [[6.09, 7.22, 3.96], [8.49, 6.43, 3.2], [9.0, 6.35, 0.72], [2.78, 2.7, 8.16], [9.26, 2.55, 5.81], [8.95, 9.73, 6.33], [3.59, 3.68, 5.23], [9.61, 1.83, 2.4], [9.11, 0.29, 4.18], [9.93, 3.13, 0.42], [10.17, 5.79, 7.24], [3.48, 4.93, 8.64], [4.91, 6.62, 1.12], [6.53, 10.42, 6.11], [7.72, 2.14, 3.81], [1.37, 2.57, 4.9], [2.36, 10.48, 4.89], [9.55, 4.96, 5.07], [1.11, 10.51, 9.96], [3.61, 0.69, 10.16], [4.05, 7.27, 8.04], [2.03, 8.34, 9.04]], "O": [[0.17, 2.34, 5.74], [6.63, 3.06, 8.45], [8.57, 5.91, 10.01], [4.66, 5.83, 2.18], [7.59, 9.57, 6.12], [5.53, 3.43, 1.51], [4.3, 7.88, 1.13], [5.06, 8.14, 8.04], [2.76, 7.8, 8.01], [7.51, 9.25, 1.07], [1.6, 9.62, 8.85], [6.21, 8.41, 3.26], [8.78, 3.82, 5.32], [4.07, 1.21, 2.41], [8.52, 1.55, 4.83], [6.85, 5.59, 8.25], [8.76, 7.84, 3.08], [7.11, 6.25, 3.84], [1.09, 3.34, 3.73], [3.79, 3.65, 8.23], [4.84, 3.92, 5.7], [2.31, 0.51, 0.13], [2.56, 5.15, 9.6], [8.69, 3.16, 10.53], [4.3, 10.2, 9.59], [8.42, 2.46, 2.68], [1.91, 5.72, 2.68], [6.39, 0.95, 6.97], [10.5, 5.26, 6.05], [4.22, 1.88, 10.43], [0.36, 5.53, 8.37], [0.35, 9.71, 0.46], [2.97, 1.4, 7.93], [0.17, 0.85, 9.42], [4.2, 5.9, 8.0], [1.77, 7.67, 10.19], [4.96, 6.85, 4.57], [1.52, 8.49, 2.23], [9.74, 10.09, 5.24], [2.21, 10.11, 6.18], [9.1, 6.63, 7.39], [10.07, 0.75, 3.15], [9.42, 5.73, 4.0], [8.85, 2.08, 7.16], [2.93, 9.71, 3.93], [7.67, 8.13, 9.04], [3.54, 4.05, 3.88], [2.77, 3.3, 1.61], [5.36, 10.18, 5.42], [0.35, 4.08, 0.09], [2.48, 3.11, 5.76], [9.56, 9.7, 7.53], [6.4, 2.31, 3.96], [8.39, 5.83, 1.8], [7.96, 10.3, 3.49], [5.79, 6.35, 0.11], [1.9, 1.19, 4.43], [9.97, 7.31, 0.71], [10.4, 2.18, 1.36], [1.47, 3.11, 8.42], [7.59, 0.74, 9.22]], "Si": [[7.67, 8.94, 2.66], [0.79, 8.15, 0.87], [7.44, 1.74, 8.0], [1.12, 4.46, 9.28], [8.0, 6.63, 8.59], [2.2, 4.19, 2.88], [4.2, 2.52, 1.4]], "Y": [[8.96, 9.82, 9.72], [6.9, 4.27, 10.32], [5.72, 4.5, 3.59], [0.62, 0.79, 7.31], [5.81, 8.63, 10.2], [1.74, 0.29, 2.34], [3.26, 7.39, 3.12], [4.04, 10.1, 7.36]], "Zn": [[5.17, 0.69, 3.85], [5.78, 4.36, 7.26]]}}, "density": {"method": "The volume that VASP's r²SCAN+rVV10 gave after the learned potential's quench.", "known_error": "It was 4% from the measured density (root mean square) in 45 oxide glasses and dense films.", "g_per_cm3": 3.2}, "thermal_conductivity": {"method": "Calculated by the harmonic theory of Allen and Feldman, in r²SCAN+rVV10 without spin, by our plane-wave PAW DFT code. That relaxed the cell's atoms again at its volume, to 0.003 eV/Å, and found its force constants by perturbation theory, at 500 eV and Γ. They were interpolated to 4×4×4 wavevectors, with the long-ranged forces of the Born charges. A mode's diffusivity sums its couplings to the others by the heat flux, and we gave that sum's delta function a Gaussian's standard deviation of 1.6 meV, which is four spacings of the lower half of the modes. The modes have Bose–Einstein statistics, and the structure is frozen at every temperature. Anharmonicity, the long free paths of sound waves, any electrons' heat and a film's interfaces are left out.", "known_error": "It usually reads low, and it failed its check on films. For about 55 bulk oxide glasses at room temperature, it gave a median 0.8 of the measured value, and 0.65 to 1.1 for eight in ten. About a quarter of those were measured as diffusivities, which we multiplied by our own heat capacities. For 19 oxide and nitride films the median was 0.8 too, but that range was 0.5 to 1.6, and it predicted the changes between one laboratory's films no better than assuming none. In–Zn and In–Ga–Zn oxides read 0.45 to 0.75, and no oxide of Hf or Zr could be checked. Other temperatures are nearly unchecked, and the cold values can be much lower still, as Si₃N₄'s was at 100 K.", "at_300_k_w_per_m_k": 0.659, "along_x_y_and_z_at_300_k_w_per_m_k": [0.622, 0.683, 0.673], "by_temperature_w_per_m_k": {"100 K": 0.362, "150 K": 0.478, "200 K": 0.557, "250 K": 0.614, "300 K": 0.659, "400 K": 0.724, "500 K": 0.769, "600 K": 0.8}}, "dielectric_response": {"method": "Perturbation theory in r²SCAN+rVV10 by our DFT code, on a shifted 2×2×2 mesh, with the ions' part from the harmonic modes at Γ. One soft mode can dominate that part in a cell.", "known_error": "These weren't themselves checked against measurements. In 356 oxide cells both constants were a median 2% above those of a method in VASP, whose static constant erred by about 25% against measured oxides. That one was 1.6 to 1.8 times too high for five of nine films with much La or Zr, and only 0.4 to 0.6 of the four highest measured constants, those of Nb₂O₅, SrTa₂O₆, LaLuO₃ and a bismuth borate.", "electronic_dielectric_constant": 2.75, "static_dielectric_constant": 7.34, "mean_born_charges_e": {"B": 2.28, "O": -1.74, "Si": 3.27, "Y": 3.59, "Zn": 2.13}}, "run_times": ["r²SCAN+rVV10 relaxation, perturbation theory with a field and Allen–Feldman sums in our DFT code (100 atoms): 361 s on 16 vCPUs (AMD EPYC)."]}